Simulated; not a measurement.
{"formula": "C12H22CdCl2N4S2", "space_group": "P-1", "property": "orbital make-up of the electronic states", "method": {"name": "r²SCAN+rVV10, with Löwdin's projections of the states", "program": "our DFT code", "known_error": "In our tests on 61 crystals, our DFT code and VASP agreed within 0.05 eV on a centre and 1 point on a share nine times in ten, but another choice of orbitals often changes a share by 10 to 60% of itself, and typically moves a centre by 0.1 eV, or by 0.3 for an early metal's d and 0.7 for a metal's p."}, "notes": ["Our DFT code projects the states on free atoms' orbitals, made orthogonal by Löwdin's method, and our own script averages over energy, so counts and shares are approximate.", "A shell's centre is the mean energy of the middle 80% of its filled states, over all its element's atoms, and its marks are the means around their 10% and 90% points. Its count includes its share of the bonds, so a formally empty shell has one too.", "In our tests against measurement (in arXiv:1505.05245 and arXiv:2007.11150), r²SCAN put the d states of Zn and Cd 1.6 to 3.2 eV too high.", "Energies are from the valence-band top, and states are counted down to −12 eV, or −17 for Cd 4d. A shell may have gaps between its marks, so its centre is a mean and needn't be a level. Weight in a distant band can pull a mark far out, and the centre too.", "The shares of the highest filled and the lowest empty state are means over any states that are degenerate with them. Those within 0.3 eV can differ, since a flatter band nearby can outweigh that state.", "The remaining notes are on the crystal's structure and ground state.", "The gap in r²SCAN+rVV10 is typically 20 to 30% too narrow, by our tests."], "caution": "Some of these results are doubtful; see the notes after them.", "structure": {"cell": {"a": 5.818, "b": 8.877, "c": 9.074, "alpha": 76.7, "beta": 77.91, "gamma": 88.85}, "sites": [["N", "2i", 0.2577, 0.9516, 0.1688], ["N", "2i", 0.2606, 0.2644, 0.2323], ["H", "2i", 0.0648, 0.5055, 0.748], ["H", "2i", 0.0404, 0.2322, 0.6152], ["H", "2i", 0.1228, 0.7426, 0.5308], ["H", "2i", 0.1098, 0.2337, 0.2004], ["H", "2i", 0.1454, 0.6398, 0.2377], ["H", "2i", 0.2071, 0.078, 0.4247], ["H", "2i", 0.2651, 0.4814, 0.4761], ["H", "2i", 0.2928, 0.4697, 0.0609], ["H", "2i", 0.4113, 0.2226, 0.427], ["H", "2i", 0.4012, 0.2145, 0.1737], ["H", "2i", 0.4693, 0.4626, 0.2], ["Cd", "1a", 0, 0, 0], ["C", "2i", 0.048, 0.2828, 0.4931], ["C", "2i", 0.0929, 0.4584, 0.4518], ["C", "2i", 0.1061, 0.5158, 0.2778], ["C", "2i", 0.2402, 0.2026, 0.4018], ["C", "2i", 0.295, 0.436, 0.1839], ["C", "2i", 0.4297, 0.8801, 0.173], ["S", "2i", 0.3372, 0.2235, 0.8177], ["Cl", "2i", 0.2029, 0.7848, 0.8725]], "relaxed_in": "r²SCAN+rVV10", "starting_structure": "a measured one from the Crystallography Open Database"}, "values": {"filled_shells": {"N 2p": {"electrons_per_atom": 3.7, "centre_eV": -5.18, "lower_mark_eV": -9.5, "upper_mark_eV": -0.8}, "H 1s": {"electrons_per_atom": 0.7, "centre_eV": -5.38, "lower_mark_eV": -10.0, "upper_mark_eV": -2.5}, "Cd 4d": {"electrons_per_atom": 10.0, "centre_eV": -6.95, "lower_mark_eV": -7.5, "upper_mark_eV": -5.9}, "C 2p": {"electrons_per_atom": 2.8, "centre_eV": -4.7, "lower_mark_eV": -8.6, "upper_mark_eV": -2.3}, "S 3p": {"electrons_per_atom": 4.4, "centre_eV": -1.88, "lower_mark_eV": -5.9, "upper_mark_eV": -0.1}, "Cl 3p": {"electrons_per_atom": 5.7, "centre_eV": -1.5, "lower_mark_eV": -2.8, "upper_mark_eV": -1.0}}, "shares_within_0.3_eV_of_the_valence_band_top_percent": {"S 3p": 69, "N 2p": 24, "Cl 3p": 3, "C 2p": 2, "Cd 4d": 1, "the rest": 1}, "shares_within_0.3_eV_of_the_conduction_band_bottom_percent": {"C 2p": 22, "N 2p": 12, "S 3p": 6, "Cl 3p": 6, "H 1s": 3, "the rest": 51}, "shares_of_the_highest_filled_state_percent": {"S 3p": 69, "N 2p": 23, "Cl 3p": 3, "Cd 4d": 2, "C 2p": 1, "the rest": 1}, "shares_of_the_lowest_empty_state_percent": {"C 2p": 25, "N 2p": 15, "S 3p": 6, "Cl 3p": 4, "H 1s": 3, "the rest": 46}}, "ground_state": {"method": "r²SCAN+rVV10", "program": "our DFT code", "energy_above_hull_meV_per_atom": 141, "magnetic_order": "none"}, "notes_on_the_results": {"notes": ["What a shell has below the lowest energy that is counted, as in the 2s bands of N, O and F, is left out, so its count can be short. That limit may run through a band here, so the marks and centres of H 1s may depend on it.", "The rest of the states lies in shells that aren't named, such as most elements' outer s, or in no orbital, as between the atoms. At the conduction-band bottom it is so large that the named shells are a poor description. Most metals' empty p shells aren't projected on, so their neighbours' counts and shares take in part of that weight."]}, "run_times": {"this_property": ["Our DFT code, r²SCAN+rVV10 single point with density of states (43 atoms, 45 k-points, 490-point k-mesh for the density of states): 80 s on 16 vCPUs (AMD EPYC)."]}}